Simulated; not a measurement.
{"formula": "C10H10BrF6N2P", "space_group": "P2_1/c", "property": "refractive index and optical absorption", "method": {"name": "r²SCAN+rVV10 by independent particles, moved to HSE06's gap, without excitons, local fields, phonons or spin–orbit coupling", "program": "dft", "known_error": "In our tests on three crystals of molecules or rare-gas atoms the refractive index was 6 to 9% too high, partly because their relaxed cells are denser than the measured ones."}, "notes": ["The onsets rest on HSE06's gap, which is too narrow in such crystals, and leave out excitons, which lower a real edge and so take back much of that error, or reverse it. In our two tests, that gap lay 0.3 and 0.4 eV above the measured edge of absorption.", "The remaining notes are on the crystal's structure and ground state.", "In a crystal of molecules, the gap in r²SCAN+rVV10 was typically 35 to 45% narrower than by G₀W₀ in our tests."], "values": {"refractive_index_at_long_wavelengths": 1.68, "electronic_permittivity": 2.83, "refractive_index_at_589_nm": 1.72, "refractive_index_at_589_nm_by_polarisation": {"at 28° from c": 1.53, "along b": 1.71, "at 26° from a": 1.9}, "birefringence_at_long_wavelengths": 0.332, "birefringence_at_589_nm": 0.367, "abbe_number": 27, "onset_of_direct_absorption_at_1_per_μm_eV": 4.87, "onset_above_band_gap_eV": 0.0, "onset_of_direct_absorption_at_10_per_μm_eV": 5.0, "direct_absorption_at_589_nm_per_μm": 0, "efficiency_of_an_ideal_solar_cell_0.5_μm_thick_by_direct_absorption_percent": 0.0}, "structure": {"cell": {"a": 6.688, "b": 10.445, "c": 9.234, "beta": 91.87}, "sites": [["C", "4e", 0.3249, 0.1967, 0.4815], ["C", "4e", 0.3681, 0.0206, 0.3304], ["C", "4e", 0.3825, 0.684, 0.16], ["C", "4e", 0.4518, 0.5679, 0.2156], ["C", "4e", 0.4964, 0.7497, 0.061], ["H", "4e", 0.2399, 0.7217, 0.1926], ["H", "4e", 0.2294, 0.2421, 0.5588], ["H", "4e", 0.3036, 0.5682, 0.791], ["H", "4e", 0.3669, 0.5142, 0.2927], ["H", "4e", 0.4476, 0.6596, 0.516], ["P", "2a", 0, 0, 0], ["N", "4e", 0.2625, 0.0845, 0.4272], ["Br", "2c", 0, 0, 0.5], ["F", "4e", -0.0029, 0.1062, 0.8726], ["F", "4e", 0.0288, 0.6117, 0.3811], ["F", "4e", 0.241, 0.0149, 0.0184]], "relaxed_in": "r²SCAN+rVV10", "starting_structure": "a measured one from the Crystallography Open Database"}, "ground_state": {"method": "r²SCAN+rVV10", "program": "dft", "energy_above_hull_meV_per_atom": 221, "magnetic_order": "none"}, "notes_on_the_results": {"notes": ["Every transition is moved up by 0.92 eV, which makes the least direct gap 4.87 eV, as in HSE06. That is also its band gap.", "The transition across r²SCAN+rVV10's least direct gap, at Γ, is allowed: its Kane energy 2|p|²/m is 1.75 eV, as a mean over polarisations. That is summed over the 2 transitions within about 0.03 eV of the lowest.", "Some polarisation reaches 1 per μm at 4.87 eV, and at 5.36 eV all of them do, a spread of 0.49 eV. The first polarisation lies at 15° from a and the last at 15° from c, 89° apart.", "Up to 12 eV, the mean ε₂, smoothed by 0.1 eV, has 5 peaks, of which the lowest in energy and the most prominent are 1.2 at 5.1 eV, 4.0 at 5.8 eV, 11 at 6.5 eV and 2.2 at 7.4 eV.", "The remaining notes are on the crystal's structure and ground state.", "Its volume ends 6% smaller than in the measured structure from which it began. The calculation leaves out thermal and zero-point expansion."]}, "run_times": {"this_property": ["HSE06 single point with band energies (60 atoms, 12 k-points, bands at 6 k-points): 37 s on 16 vCPUs (Intel Xeon).", "r²SCAN+rVV10 single point with independent-particle optics (60 atoms, 36 k-points, 266 bands, k·p interpolation between the k-points): 39 s on 16 vCPUs (AMD EPYC).", "r²SCAN+rVV10 single point with independent-particle optics (60 atoms, 36 k-points, 1 k-point for the optics, 93 empty bands): 27 s on 16 vCPUs (AMD EPYC).", "Together these used 27 vCPU-minutes."]}}